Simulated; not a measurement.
{"formula": "BiScSe3", "space_group": "P2_1/m", "property": "quasiparticle band gap", "method": {"name": "G₀W₀ from r²SCAN, without phonons or spin–orbit coupling, but for the values that name the coupling", "program": "dft", "known_error": "In our tests on nine simple compounds of Tl, Pb or Bi, G₀W₀ from r²SCAN was 0.3 eV too wide on average with spin–orbit coupling."}, "notes": ["For the gap with spin–orbit coupling, each band edge is moved as the coupling moves it in r²SCAN.", "The DFT code gives the quasiparticle levels, and our own scripts extrapolate them in plane waves and k-points and interpolate them onto a denser mesh of k-points.", "Coordinates of k are in the reciprocal axes of the conventional cell."], "values": {"band_gap_eV": 1.82, "gap_type": "indirect", "valence_top_at": "near k = (0.13, 0.02, 0.46)", "conduction_bottom_at": "near k = (0.28, 0, −0.26)", "least_direct_gap_eV": 2.12, "least_direct_gap_at": "near k = (0.29, 0.02, −0.38)", "numerical_error_eV": 0.11, "quasiparticle_weight_at_valence_top": 0.76, "quasiparticle_weight_at_conduction_bottom": 0.77, "gap_between_the_same_states_in_r²SCAN_eV": 1.2, "gap_between_the_same_states_with_bare_exchange_eV": 7.5, "band_gap_with_spin_orbit_eV": 1.22, "conduction_bottom_with_spin_orbit_at": "zone-boundary point k = (0.5, 0, −0.5)", "least_direct_gap_with_spin_orbit_eV": 1.72}, "structure": {"cell": {"a": 6.723, "b": 3.975, "c": 10.41, "beta": 100.09}, "sites": [["Bi", "2e", 0.1511, 0.25, 0.1483], ["Sc", "2e", 0.2656, 0.25, 0.5148], ["Se", "2e", 0.5364, 0.25, 0.3467], ["Se", "2e", 0.7367, 0.25, 1.0144], ["Se", "2e", 0.9466, 0.25, 0.6388]], "relaxed_in": "r²SCAN+rVV10", "starting_structure": "a calculated one from the Alexandria database"}, "ground_state": {"method": "r²SCAN+rVV10", "program": "dft", "energy_above_hull_meV_per_atom": 35, "band_gap_eV": 1.16, "band_gap_with_spin_orbit_eV": 0.63, "magnetic_order": "none"}, "notes_on_the_results": {"notes": ["G₀W₀ starts from r²SCAN without rVV10, whose gap on this structure is 1.18 eV.", "At their nearest, the two edges' k-points lie 0.24 Å⁻¹ apart.", "On 18 k-points, with the screening and the empty bands cut off at 100 eV, G₀W₀'s gap is an unconverged 1.72 eV. Extrapolating the mesh, from 12 and 18 points, changes that by −0.01 eV. Extrapolating the basis, by runs with harder PAW files and cutoffs of up to 260 eV on a coarser mesh, and by a remainder that is fitted to higher cutoffs in small cells, changes it by +0.11 eV. An edge lies between the mesh's points, where the correction is interpolated. The numerical error is about ±0.11 eV, mostly from interpolating between the mesh's k-points."]}, "run_times": {"this_property": ["G₀W₀@r²SCAN quasiparticle energies with their ground state, 4 runs (10 atoms): from 18 s (2 k-points, 696 bands, 100 eV screening cutoff) to 49 s (2 k-points, 1,400 bands, 165 eV screening cutoff) on 4 vCPUs (AMD EPYC), summing to 2.3 min.", "G₀W₀@r²SCAN quasiparticle energies with their ground state, 2 runs (10 atoms): 14 s (18 k-points, 696 bands, 100 eV screening cutoff) and 24 s (2 k-points, 2,689 bands, 260 eV screening cutoff) on 16 vCPUs.", "r²SCAN+rVV10 single point with band energies, 2 runs (10 atoms, 36 k-points): 9 s (bands at 3 k-points) and 13 s (bands at 10 k-points) on 4 vCPUs (Intel Xeon).", "r²SCAN single point, 2 runs (10 atoms): 5 s (36 k-points) and 10 s (150 k-points) on 4 vCPUs (AMD EPYC 9R45).", "r²SCAN single point with band energies, 5 runs (10 atoms, 36 k-points): from 7 s (bands at 3 k-points) to 14 s (bands at 84 k-points) on 4 vCPUs, summing to 56 s.", "r²SCAN+SOC single point with band energies (10 atoms, 36 k-points, with a search for the band edges over many further k-points): 3 s on one H100 GPU.", "Together these used 26 vCPU-minutes and 3 s of an H100."]}}